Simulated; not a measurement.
{"material": "PdBi₂ on AlGaAs₂(001)", "family": "metallic compounds on III–V and II–VI semiconductors", "design": {"semiconductor": "AlGaAs2", "face": "(001)", "contact": "PdBi2"}, "name": "PdBi₂ on AlGaAs₂(001)", "semiconductor": "AlGaAs2", "semiconductor_face": "(001)", "contact": "PdBi2", "contact_structure": "relaxed from COD 9012855", "contact_space_group": "C2/m", "spin": "none, so any magnetic order is left out", "terminating_element": null, "segregated_element": null, "method": "Periodic cells of alternating semiconductor and contact, each with two interfaces and its own orientation of the contact, which takes the strain. The learned potential PET-MAD chose each cell's endings and arrangement. Our DFT code then relaxed all but the semiconductor's middle in r²SCAN (PAW, 480 eV). A barrier joins r²SCAN's Fermi level to the bulk's HSE06 band edges through the electrostatic potential in that middle, with spin–orbit coupling in the valence edge. It and the interface energy are means of the cell's two interfaces. The interface energy is against the bulk semiconductor and the strained contact, whose strain energy is the learned potential's, at the chemical potentials given, which are in the middle of any range that is left free, and against the pure element for any added atoms. That with no reservoir has each cell at the potentials that favour it least, of those that the two crystals allow with the difference between the two mixed elements held as given. A relaxation has settled once its forces are under 0.12 eV/Å and the next step promises under 0.03 eV, or once they are under 0.35 eV/Å and two steps have gained under 0.03 eV.", "check_against_measurements": {"summary": "This method failed its comparison with measurements on such contacts. Against 47 published barriers of cleanly laid contacts on III–V crystals, nearly all pure metals and two on an antimony-covered face, it was 0.30 eV off (root mean square), and 0.19 eV too low on average. The difference between two contacts on one crystal was 0.22 eV off, which is worse than the 0.17 eV of predicting none, though the difference between two semiconductors under one metal did beat that. These compounds, the ordered alloys and interface energies are unchecked. So these values are this method's, and aren't known to be a real contact's.", "properties": {}}, "notes": ["arsenic's chemical potential is against its layers as r²SCAN relaxed them, which lie much further apart than in grey arsenic", "every interface is clean and at 0 K; the search lets the outer 3 to 4 Å of each crystal mix, which for a reactive metal can take up most or all of the contact, as that may be only 11 Å thick", "the search is short and can miss the lowest arrangement, and the barriers have no image lowering or band bending", "the k-mesh is shifted to leave out the zone's centre, so states at a band's very edge aren't sampled; a negative barrier means that the Fermi level lies in the band, and its size is rough", "VASP supplied the band edges' small steps from the k-mesh to the true extrema, and the spin–orbit shift", "the two mixed elements' chemical potentials differ as the energies of formation of AlAs and GaAs do, or as nearly as the contact allows", "AlGaAs₂ is an ordered crystal, which stands for the alloy with equal parts", "a parent compound's calculated gap is 0.2 to 0.4 eV too narrow, so this crystal's is probably narrower than the real alloy's"], "caution": "Some of these results are doubtful; see the notes after them.", "electron_barrier_eV": 1.04, "hole_barrier_eV": 0.7, "hse06_band_gap_eV": 1.74, "interface_energy_J_per_m2": 0.75, "interface_energy_with_no_reservoir_J_per_m2": 1.0, "values_are": "means over the cells", "cells_without_a_result": 0, "barrier_standard_error_eV": 0.07, "barrier_standard_error_is": "from the 0.14 eV by which such a contact's cells usually scatter", "chemical_potentials_against_the_elements_eV": {"Al": -0.79, "Ga": -0.45, "As": -0.45, "Pd": -0.3, "Bi": -0.15}, "cells": [{"contact_face": "(001)", "contact_strains_percent": [-1.4, -1.7], "area_angstrom2": 80.6, "formula": "Al20As40Bi36Ga23Pd20", "electron_barrier_eV": 1.06, "hole_barrier_eV": 0.68, "interface_energy_J_per_m2": 0.71, "k_mesh": [4, 4, 1], "largest_force_eV_per_angstrom": 0.064, "relaxation_settled": true, "thickest_mixed_layer_angstrom": 0.0, "contact_atoms": 56, "contact_atoms_over_3.6_angstrom_from_the_semiconductors": 37, "structure_from_the_learned_potential": {"lattice_angstrom": [[4.015, 8.029, 0.0], [-8.029, 4.015, 0.0], [2.277, -2.087, 41.036]], "species": ["Bi", "Bi", "Bi", "Pd", "Pd", "Pd", "Pd", "Bi", "Pd", "Bi", "Bi", "Bi", "Bi", "Bi", "Pd", "Pd", "Ga", "Ga", "Ga", "Ga", "As", "As", "As", "As", "As", "Al", "Al", "Al", "Al", "Al", "As", "As", "As", "As", "As", "Ga", "Ga", "Ga", "Ga", "Ga", "As", "As", "As", "As", "As", "Al", "Al", "Al", "Al", "Al", "As", "As", "As", "As", "As", "Ga", "Ga", "Ga", "Ga", "Ga", "As", "As", "As", "As", "As", "Al", "Al", "Al", "Al", "Al", "As", "As", "As", "As", "As", "Ga", "Ga", "Ga", "Ga", "Ga", "As", "As", "As", "As", "As", "Al", "Al", "Al", "Al", "Al", "As", "As", "As", "As", "As", "Ga", "Ga", "Ga", "Ga", "Pd", "Bi", "Bi", "Bi", "Pd", "Bi", "Bi", "Bi", "Pd", "Pd", "Pd", "Pd", "Pd", "Bi", "Bi", "Bi", "Bi", "Bi", "Bi", "Bi", "Bi", "Bi", "Bi", "Bi", "Bi", "Pd", "Pd", "Pd", "Pd", "Pd", "Pd", "Bi", "Bi", "Bi", "Bi", "Bi", "Bi", "Bi", "Bi", "Bi"], "cartesian_positions_angstrom": [[-3.248, 3.034, -17.469], [0.87, 4.36, -17.281], [-3.22, 9.775, -17.314], [-5.754, 4.194, -17.153], [-1.735, 5.468, -17.196], [2.205, 6.824, -17.083], [-7.753, 3.897, -15.178], [-1.237, 3.829, -14.871], [-3.74, 5.055, -15.097], [-5.209, 2.717, -14.716], [1.542, 8.731, -15.107], [-2.205, 7.397, -15.103], [-6.237, 6.252, -14.914], [-5.035, 9.564, -14.507], [0.294, 6.222, -14.604], [-4.108, 7.269, -13.054], [-3.982, 11.961, -12.771], [-4.001, 4.783, -12.626], [0.055, 4.768, -12.449], [0.027, 7.416, -12.45], [-2.152, 7.972, -11.504], [-5.926, 7.968, -11.412], [-2.022, 4.076, -11.311], [-6.017, 4.037, -11.326], [2.083, 8.043, -11.296], [-2.005, 9.969, -10.014], [-2.012, 2.045, -9.907], [2.101, 5.961, -9.932], [-6.092, 6.046, -9.894], [-2.026, 6.09, -9.898], [-0.026, 10.026, -8.553], [0.037, 6.027, -8.555], [-4.046, 6.038, -8.516], [-3.958, 10.021, -8.511], [-0.034, 2.027, -8.479], [0.019, 8.02, -7.109], [-4.03, 4.02, -7.112], [-4.01, 12.038, -7.088], [-4.006, 8.024, -7.073], [-0.007, 4.048, -7.08], [-6.019, 4.013, -5.667], [2.007, 4.021, -5.663], [2.012, 8.027, -5.669], [-2.023, 4.017, -5.674], [-1.988, 8.026, -5.67], [-2.007, 10.037, -4.256], [-6.022, 6.022, -4.256], [2.007, 6.022, -4.256], [-2.007, 2.007, -4.256], [-2.007, 6.022, -4.256], [0.0, 10.037, -2.844], [-4.015, 6.022, -2.844], [-4.015, 10.037, -2.844], [0.0, 2.007, -2.844], [0.0, 6.022, -2.844], [-4.015, 4.015, -1.422], [-4.015, 8.029, -1.422], [0.0, 0.0, -1.422], [0.0, 4.015, -1.422], [0.0, 8.029, -1.422], [-6.022, 4.015, 0.0], [2.007, 4.015, 0.0], [2.007, 8.029, 0.0], [-2.007, 4.015, 0.0], [-2.007, 8.029, 0.0], [-2.007, 10.037, 1.411], [-6.022, 6.022, 1.411], [2.007, 6.022, 1.411], [-2.007, 2.007, 1.411], [-2.007, 6.022, 1.411], [0.0, 10.037, 2.822], [-4.015, 6.022, 2.822], [-4.015, 10.037, 2.822], [0.0, 2.007, 2.822], [0.0, 6.022, 2.822], [-4.015, 4.015, 4.245], [-4.015, 8.029, 4.245], [0.0, 0.0, 4.245], [0.0, 4.015, 4.245], [0.0, 8.029, 4.245], [-6.022, 4.044, 5.659], [1.997, 4.013, 5.66], [2.009, 8.063, 5.7], [-2.005, 3.938, 5.656], [-1.997, 8.021, 5.692], [1.961, 6.026, 7.042], [-1.986, 5.934, 7.025], [-6.108, 6.041, 7.086], [-1.953, 10.081, 7.06], [-1.994, 2.008, 7.195], [-4.04, 5.976, 8.39], [-4.02, 10.06, 8.402], [-0.012, 5.893, 8.478], [0.018, 2.143, 8.663], [-4.032, 2.025, 8.629], [-3.236, 8.004, 9.447], [-0.725, 7.853, 9.744], [0.025, -0.026, 9.852], [-4.122, 4.126, 9.985], [0.202, 4.14, 10.198], [2.096, 5.476, 11.826], [-2.058, 10.77, 11.873], [-1.967, 3.973, 11.917], [-0.55, 6.387, 12.039], [0.877, 8.802, 12.081], [0.976, 2.226, 12.176], [-3.188, 7.445, 12.228], [3.467, 7.876, 12.229], [-4.549, 4.986, 12.37], [1.658, 6.789, 14.292], [-2.37, 5.367, 14.358], [-6.393, 3.94, 14.422], [-3.832, 3.128, 15.216], [0.188, 4.561, 15.144], [-3.907, 9.798, 15.227], [-0.932, 7.828, 14.614], [-0.901, 1.17, 14.753], [-5.015, 6.431, 14.806], [1.6, 6.898, 17.282], [-6.444, 4.184, 17.32], [-2.424, 5.54, 17.297], [-5.31, 7.488, 18.07], [-1.291, 8.849, 18.006], [-1.284, 2.181, 18.02], [-3.894, 3.273, 18.096], [0.129, 4.626, 18.048], [-3.899, 9.938, 18.084], [2.078, 5.453, 20.082], [-1.951, 10.787, 20.118], [-1.934, 4.122, 20.098], [-4.54, 5.208, 20.294], [-0.523, 6.569, 20.239], [3.48, 7.907, 20.238], [-3.417, 1.873, 20.947], [0.597, 3.192, 20.92], [-3.414, 8.554, 20.977], [2.013, 5.64, 22.903], [-1.993, 11.013, 23.006], [-1.978, 4.338, 22.995]]}, "structure_relaxed_in_r2scan": {"lattice_angstrom": [[4.015, 8.029, 0.0], [-8.029, 4.015, 0.0], [2.288, -1.992, 41.029]], "species": ["Bi", "Bi", "Bi", "Pd", "Pd", "Pd", "Pd", "Bi", "Pd", "Bi", "Bi", "Bi", "Bi", "Bi", "Pd", "Pd", "Ga", "Ga", "Ga", "Ga", "As", "As", "As", "As", "As", "Al", "Al", "Al", "Al", "Al", "As", "As", "As", "As", "As", "Ga", "Ga", "Ga", "Ga", "Ga", "As", "As", "As", "As", "As", "Al", "Al", "Al", "Al", "Al", "As", "As", "As", "As", "As", "Ga", "Ga", "Ga", "Ga", "Ga", "As", "As", "As", "As", "As", "Al", "Al", "Al", "Al", "Al", "As", "As", "As", "As", "As", "Ga", "Ga", "Ga", "Ga", "Ga", "As", "As", "As", "As", "As", "Al", "Al", "Al", "Al", "Al", "As", "As", "As", "As", "As", "Ga", "Ga", "Ga", "Ga", "Pd", "Bi", "Bi", "Bi", "Pd", "Bi", "Bi", "Bi", "Pd", "Pd", "Pd", "Pd", "Pd", "Bi", "Bi", "Bi", "Bi", "Bi", "Bi", "Bi", "Bi", "Bi", "Bi", "Bi", "Bi", "Pd", "Pd", "Pd", "Pd", "Pd", "Pd", "Bi", "Bi", "Bi", "Bi", "Bi", "Bi", "Bi", "Bi", "Bi"], "cartesian_positions_angstrom": [[-3.285, 2.916, -17.44], [0.854, 4.303, -17.351], [-3.24, 9.717, -17.378], [-5.779, 4.138, -17.093], [-1.75, 5.395, -17.166], [2.176, 6.801, -17.066], [-7.842, 3.782, -15.179], [-1.254, 3.773, -14.85], [-3.8, 4.977, -15.105], [-5.294, 2.642, -14.696], [1.492, 8.704, -15.082], [-2.287, 7.347, -15.114], [-6.312, 6.158, -14.924], [-5.132, 9.439, -14.62], [0.224, 6.217, -14.605], [-4.044, 7.34, -12.983], [-3.925, 12.082, -12.777], [-3.974, 4.815, -12.637], [0.045, 4.787, -12.438], [0.057, 7.404, -12.43], [-2.109, 8.005, -11.469], [-5.919, 7.988, -11.4], [-2.03, 4.087, -11.294], [-5.968, 4.058, -11.321], [2.124, 8.07, -11.306], [-1.99, 9.99, -9.994], [-1.999, 2.052, -9.903], [2.111, 5.977, -9.947], [-6.073, 6.073, -9.894], [-2.019, 6.1, -9.892], [-0.008, 10.034, -8.536], [0.048, 6.038, -8.548], [-4.039, 6.05, -8.498], [-3.954, 10.04, -8.505], [-0.018, 2.033, -8.473], [0.023, 8.025, -7.104], [-4.021, 4.025, -7.106], [-4.007, 12.046, -7.085], [-4.005, 8.039, -7.071], [0.004, 4.055, -7.084], [-6.016, 4.016, -5.669], [2.01, 4.023, -5.663], [2.015, 8.03, -5.669], [-2.013, 4.019, -5.677], [-1.987, 8.028, -5.672], [-2.007, 10.037, -4.256], [-6.022, 6.022, -4.256], [2.007, 6.022, -4.256], [-2.007, 2.007, -4.256], [-2.007, 6.022, -4.256], [0.0, 10.037, -2.844], [-4.015, 6.022, -2.844], [-4.015, 10.037, -2.844], [0.0, 2.007, -2.844], [0.0, 6.022, -2.844], [-4.015, 4.015, -1.422], [-4.015, 8.029, -1.422], [0.0, 0.0, -1.422], [0.0, 4.015, -1.422], [0.0, 8.029, -1.422], [-6.022, 4.015, 0.0], [2.007, 4.015, 0.0], [2.007, 8.029, 0.0], [-2.007, 4.015, 0.0], [-2.007, 8.029, 0.0], [-2.007, 10.037, 1.411], [-6.022, 6.022, 1.411], [2.007, 6.022, 1.411], [-2.007, 2.007, 1.411], [-2.007, 6.022, 1.411], [0.0, 10.037, 2.822], [-4.015, 6.022, 2.822], [-4.015, 10.037, 2.822], [0.0, 2.007, 2.822], [0.0, 6.022, 2.822], [-4.015, 4.015, 4.245], [-4.015, 8.029, 4.245], [0.0, 0.0, 4.245], [0.0, 4.015, 4.245], [0.0, 8.029, 4.245], [-6.023, 4.042, 5.647], [2.004, 4.004, 5.661], [2.009, 8.049, 5.689], [-2.009, 3.944, 5.637], [-1.996, 8.012, 5.692], [1.978, 6.016, 7.055], [-1.966, 5.919, 7.037], [-6.083, 6.027, 7.097], [-1.947, 10.086, 7.056], [-2.0, 2.009, 7.163], [-4.016, 5.953, 8.416], [-3.998, 10.045, 8.421], [0.014, 5.863, 8.478], [0.001, 2.096, 8.62], [-4.018, 2.033, 8.599], [-3.169, 7.986, 9.455], [-0.66, 7.841, 9.719], [-0.081, -0.037, 9.871], [-4.028, 4.094, 10.02], [0.279, 4.057, 10.17], [2.09, 5.386, 11.916], [-2.005, 10.558, 12.053], [-1.832, 3.911, 12.02], [-0.528, 6.374, 12.186], [0.949, 8.741, 11.95], [1.121, 2.05, 12.0], [-3.19, 7.306, 12.198], [3.524, 7.769, 12.266], [-4.464, 4.778, 12.417], [1.616, 6.888, 14.253], [-2.427, 5.475, 14.383], [-6.5, 4.039, 14.38], [-3.921, 3.249, 15.191], [0.128, 4.665, 15.196], [-3.963, 9.872, 15.223], [-0.964, 7.922, 14.63], [-0.989, 1.272, 14.719], [-5.114, 6.542, 14.709], [1.568, 6.989, 17.27], [-6.459, 4.244, 17.296], [-2.46, 5.582, 17.312], [-5.306, 7.533, 17.982], [-1.326, 8.858, 17.996], [-1.277, 2.196, 17.974], [-3.903, 3.258, 18.129], [0.117, 4.669, 18.069], [-3.918, 9.988, 18.084], [2.045, 5.48, 20.039], [-1.998, 10.87, 20.095], [-1.973, 4.235, 20.054], [-4.596, 5.318, 20.23], [-0.536, 6.668, 20.218], [3.406, 7.965, 20.198], [-3.432, 1.954, 20.91], [0.555, 3.228, 20.944], [-3.434, 8.592, 20.997], [2.01, 5.653, 22.835], [-1.988, 11.017, 22.973], [-1.984, 4.32, 22.949]]}}, {"contact_face": "(100)", "contact_strains_percent": [5.3, -6.7], "area_angstrom2": 96.7, "formula": "Al29As54Bi40Ga30Pd24", "electron_barrier_eV": 1.02, "hole_barrier_eV": 0.72, "interface_energy_J_per_m2": 0.71, "k_mesh": [4, 2, 1], "largest_force_eV_per_angstrom": 0.086, "relaxation_settled": true, "thickest_mixed_layer_angstrom": 0.0, "contact_atoms": 64, "contact_atoms_over_3.6_angstrom_from_the_semiconductors": 44, "structure_from_the_learned_potential": {"lattice_angstrom": [[8.029, 0.0, 0.0], [0.0, 12.044, 0.0], [1.958, -3.548, 43.343]], "species": ["Pd", "Pd", "Pd", "Pd", "Pd", "Pd", "Pd", "Pd", "Bi", "Bi", "Bi", "Bi", "Bi", "Bi", "Bi", "Bi", "Ga", "Ga", "Ga", "Ga", "Ga", "Ga", "As", "As", "As", "As", "As", "As", "Al", "Al", "Al", "Al", "Al", "Al", "As", "As", "As", "As", "As", "As", "Ga", "Ga", "Ga", "Ga", "Ga", "Ga", "As", "As", "As", "As", "As", "As", "Al", "Al", "Al", "Al", "Al", "Al", "As", "As", "As", "As", "As", "As", "Ga", "Ga", "Ga", "Ga", "Ga", "Ga", "As", "As", "As", "As", "As", "As", "Al", "Al", "Al", "Al", "Al", "Al", "As", "As", "As", "As", "As", "As", "Ga", "Ga", "Ga", "Ga", "Ga", "Ga", "As", "As", "As", "As", "As", "As", "Al", "Al", "Al", "Al", "Al", "Al", "As", "As", "As", "As", "As", "As", "Ga", "Ga", "Ga", "Ga", "Ga", "Ga", "As", "As", "As", "As", "As", "As", "Al", "Al", "Al", "Al", "Al", "Pd", "Pd", "Pd", "Pd", "Pd", "Pd", "Pd", "Bi", "Bi", "Bi", "Bi", "Bi", "Bi", "Bi", "Bi", "Pd", "Bi", "Bi", "Bi", "Bi", "Bi", "Bi", "Bi", "Bi", "Pd", "Pd", "Pd", "Pd", "Pd", "Pd", "Pd", "Pd", "Bi", "Bi", "Bi", "Bi", "Bi", "Bi", "Bi", "Bi", "Bi", "Bi", "Bi", "Bi", "Bi", "Bi", "Bi", "Bi"], "cartesian_positions_angstrom": [[8.032, 2.628, -17.136], [4.02, 2.628, -17.138], [4.018, 8.667, -16.858], [8.033, 8.666, -16.863], [6.027, 6.66, -16.42], [2.012, 6.663, -16.421], [2.012, 0.712, -16.273], [6.028, 0.707, -16.278], [2.012, 3.882, -15.665], [6.026, 3.886, -15.665], [6.027, 9.969, -15.403], [2.009, 9.967, -15.4], [4.019, 6.73, -14.481], [8.035, 6.729, -14.481], [8.032, 1.343, -14.414], [4.022, 1.342, -14.414], [0.003, 4.029, -13.001], [4.018, 4.028, -13.001], [8.034, 8.754, -12.553], [4.019, 8.754, -12.552], [-0.0, 11.262, -12.544], [4.015, 11.262, -12.545], [6.024, 4.033, -11.499], [2.01, 4.034, -11.498], [2.007, 11.987, -11.295], [6.022, 11.987, -11.295], [6.026, 8.096, -11.275], [2.011, 8.096, -11.274], [6.022, 2.043, -10.009], [2.007, 2.043, -10.009], [2.007, 6.004, -9.992], [6.022, 6.004, -9.993], [2.008, 10.048, -9.795], [6.023, 10.048, -9.795], [-0.0, 2.02, -8.576], [4.015, 2.021, -8.576], [-0.001, 6.014, -8.564], [4.015, 6.014, -8.564], [0.0, 10.043, -8.423], [4.016, 10.043, -8.423], [0.002, 4.016, -7.121], [4.015, 4.016, -7.121], [0.002, 8.002, -7.082], [0.002, 0.038, -7.083], [4.015, 8.002, -7.082], [4.016, 0.038, -7.083], [6.025, 0.017, -5.661], [6.024, 4.014, -5.684], [6.024, 8.015, -5.66], [2.01, 0.017, -5.66], [2.009, 4.014, -5.683], [2.009, 8.015, -5.658], [6.022, 10.037, -4.256], [6.022, 2.007, -4.256], [6.022, 6.022, -4.256], [2.007, 10.037, -4.256], [2.007, 2.007, -4.256], [2.007, 6.022, -4.256], [0.0, 10.037, -2.844], [0.0, 2.007, -2.844], [0.0, 6.022, -2.844], [4.015, 10.037, -2.844], [4.015, 2.007, -2.844], [4.015, 6.022, -2.844], [0.0, 0.0, -1.422], [8.029, 4.015, -1.422], [8.029, 8.029, -1.422], [4.015, 12.044, -1.422], [4.015, 4.015, -1.422], [4.015, 8.029, -1.422], [6.022, 0.0, 0.0], [6.022, 4.015, 0.0], [6.022, 8.029, 0.0], [2.007, 0.0, 0.0], [2.007, 4.015, 0.0], [2.007, 8.029, 0.0], [6.022, 10.037, 1.411], [6.022, 2.007, 1.411], [6.022, 6.022, 1.411], [2.007, 10.037, 1.411], [2.007, 2.007, 1.411], [2.007, 6.022, 1.411], [0.0, 10.037, 2.822], [0.0, 2.007, 2.822], [0.0, 6.022, 2.822], [4.015, 10.037, 2.822], [4.015, 2.007, 2.822], [4.015, 6.022, 2.822], [0.0, 0.0, 4.245], [8.029, 4.015, 4.245], [8.029, 8.029, 4.245], [4.015, 12.044, 4.245], [4.015, 4.015, 4.245], [4.015, 8.029, 4.245], [6.023, -0.008, 5.67], [6.023, 4.023, 5.673], [6.016, 8.022, 5.68], [2.009, -0.01, 5.671], [2.007, 4.025, 5.674], [2.015, 8.017, 5.676], [2.007, 2.009, 7.057], [6.038, 2.008, 7.057], [2.022, 10.023, 7.075], [6.023, 10.031, 7.082], [6.0, 6.02, 7.107], [2.005, 6.022, 7.11], [4.023, 2.023, 8.457], [0.008, 2.018, 8.467], [0.012, 9.978, 8.488], [4.019, 10.022, 8.512], [8.012, 6.057, 8.517], [4.001, 5.98, 8.554], [0.027, 12.012, 9.815], [3.993, 0.034, 9.862], [8.02, 4.037, 9.891], [3.996, 8.014, 9.943], [3.972, 3.94, 9.984], [7.996, 8.031, 10.01], [6.036, 3.915, 11.359], [6.074, 0.078, 11.319], [1.931, 3.879, 11.381], [2.004, 0.135, 11.357], [2.008, 8.021, 11.392], [5.958, 8.04, 11.414], [6.913, 2.01, 12.703], [1.978, 5.869, 12.788], [5.999, 5.87, 12.811], [1.914, 10.149, 12.782], [5.878, 10.183, 12.855], [1.517, 2.001, 12.992], [3.824, 11.839, 13.303], [7.888, 11.708, 13.456], [2.272, 8.033, 14.02], [5.689, 8.033, 14.037], [7.993, 6.32, 14.302], [3.992, 5.822, 14.362], [3.784, 3.104, 14.475], [0.096, 3.617, 14.854], [7.99, 9.346, 15.018], [3.963, 9.847, 15.263], [5.852, 0.787, 15.238], [1.799, 0.441, 15.35], [1.951, 6.369, 16.303], [5.992, 6.33, 16.316], [3.927, 4.464, 17.004], [1.978, 8.991, 18.267], [1.856, 2.814, 17.881], [5.953, 8.966, 18.25], [6.035, 2.862, 17.931], [7.987, 6.11, 19.14], [7.98, 11.921, 18.874], [3.956, 6.149, 19.283], [3.957, 12.045, 18.867], [7.973, 9.367, 20.173], [7.983, 3.386, 19.922], [3.971, 9.406, 20.178], [3.949, 3.341, 19.896], [1.923, 7.382, 20.698], [1.932, 1.277, 20.332], [6.006, 7.369, 20.687], [5.984, 1.286, 20.318], [1.947, 10.765, 21.507], [1.949, 4.562, 21.502], [5.979, 10.779, 21.51], [5.965, 4.555, 21.486], [7.971, 7.751, 22.646], [7.968, 1.742, 22.301], [3.968, 7.787, 22.629], [3.956, 1.738, 22.274], [7.984, 10.631, 24.332], [7.983, 4.735, 24.53], [3.969, 10.646, 24.334], [3.971, 4.741, 24.527], [5.975, 7.863, 25.639], [5.978, 1.87, 25.349], [1.97, 7.864, 25.635], [1.967, 1.869, 25.347]]}, "structure_relaxed_in_r2scan": {"lattice_angstrom": [[8.029, 0.0, 0.0], [0.0, 12.044, 0.0], [1.955, -3.612, 43.357]], "species": ["Pd", "Pd", "Pd", "Pd", "Pd", "Pd", "Pd", "Pd", "Bi", "Bi", "Bi", "Bi", "Bi", "Bi", "Bi", "Bi", "Ga", "Ga", "Ga", "Ga", "Ga", "Ga", "As", "As", "As", "As", "As", "As", "Al", "Al", "Al", "Al", "Al", "Al", "As", "As", "As", "As", "As", "As", "Ga", "Ga", "Ga", "Ga", "Ga", "Ga", "As", "As", "As", "As", "As", "As", "Al", "Al", "Al", "Al", "Al", "Al", "As", "As", "As", "As", "As", "As", "Ga", "Ga", "Ga", "Ga", "Ga", "Ga", "As", "As", "As", "As", "As", "As", "Al", "Al", "Al", "Al", "Al", "Al", "As", "As", "As", "As", "As", "As", "Ga", "Ga", "Ga", "Ga", "Ga", "Ga", "As", "As", "As", "As", "As", "As", "Al", "Al", "Al", "Al", "Al", "Al", "As", "As", "As", "As", "As", "As", "Ga", "Ga", "Ga", "Ga", "Ga", "Ga", "As", "As", "As", "As", "As", "As", "Al", "Al", "Al", "Al", "Al", "Pd", "Pd", "Pd", "Pd", "Pd", "Pd", "Pd", "Bi", "Bi", "Bi", "Bi", "Bi", "Bi", "Bi", "Bi", "Pd", "Bi", "Bi", "Bi", "Bi", "Bi", "Bi", "Bi", "Bi", "Pd", "Pd", "Pd", "Pd", "Pd", "Pd", "Pd", "Pd", "Bi", "Bi", "Bi", "Bi", "Bi", "Bi", "Bi", "Bi", "Bi", "Bi", "Bi", "Bi", "Bi", "Bi", "Bi", "Bi"], "cartesian_positions_angstrom": [[8.036, 2.577, -17.163], [4.008, 2.58, -17.158], [4.015, 8.695, -16.89], [8.03, 8.698, -16.898], [6.02, 6.722, -16.44], [2.008, 6.72, -16.422], [2.005, 0.723, -16.302], [6.022, 0.717, -16.293], [2.003, 3.903, -15.733], [6.024, 3.896, -15.746], [6.023, 10.012, -15.447], [2.004, 10.019, -15.451], [4.021, 6.714, -14.492], [8.022, 6.714, -14.495], [8.028, 1.342, -14.426], [4.016, 1.347, -14.427], [0.007, 3.986, -13.02], [4.022, 3.991, -13.016], [8.028, 8.705, -12.552], [4.016, 8.708, -12.549], [0.001, 11.244, -12.577], [4.016, 11.246, -12.572], [6.028, 4.035, -11.5], [2.012, 4.034, -11.501], [2.007, 11.97, -11.301], [6.024, 11.97, -11.301], [6.022, 8.091, -11.24], [2.007, 8.089, -11.244], [6.024, 2.029, -10.02], [2.01, 2.028, -10.02], [2.009, 5.996, -9.98], [6.023, 5.997, -9.98], [2.008, 10.045, -9.782], [6.022, 10.047, -9.78], [0.001, 2.02, -8.576], [4.016, 2.02, -8.576], [0.001, 6.008, -8.55], [4.016, 6.008, -8.549], [0.001, 10.044, -8.408], [4.014, 10.044, -8.408], [0.001, 4.01, -7.119], [4.015, 4.01, -7.119], [0.001, 7.998, -7.078], [0.001, 0.042, -7.081], [4.016, 7.998, -7.078], [4.016, 0.042, -7.081], [6.023, 0.019, -5.663], [6.023, 4.012, -5.684], [6.023, 8.015, -5.661], [2.008, 0.019, -5.663], [2.008, 4.012, -5.684], [2.008, 8.015, -5.66], [6.022, 10.037, -4.256], [6.022, 2.007, -4.256], [6.022, 6.022, -4.256], [2.007, 10.037, -4.256], [2.007, 2.007, -4.256], [2.007, 6.022, -4.256], [0.0, 10.037, -2.844], [0.0, 2.007, -2.844], [0.0, 6.022, -2.844], [4.015, 10.037, -2.844], [4.015, 2.007, -2.844], [4.015, 6.022, -2.844], [0.0, 0.0, -1.422], [8.029, 4.015, -1.422], [8.029, 8.029, -1.422], [4.015, 12.044, -1.422], [4.015, 4.015, -1.422], [4.015, 8.029, -1.422], [6.022, 0.0, 0.0], [6.022, 4.015, 0.0], [6.022, 8.029, 0.0], [2.007, 0.0, 0.0], [2.007, 4.015, 0.0], [2.007, 8.029, 0.0], [6.022, 10.037, 1.411], [6.022, 2.007, 1.411], [6.022, 6.022, 1.411], [2.007, 10.037, 1.411], [2.007, 2.007, 1.411], [2.007, 6.022, 1.411], [0.0, 10.037, 2.822], [0.0, 2.007, 2.822], [0.0, 6.022, 2.822], [4.015, 10.037, 2.822], [4.015, 2.007, 2.822], [4.015, 6.022, 2.822], [0.0, 0.0, 4.245], [8.029, 4.015, 4.245], [8.029, 8.029, 4.245], [4.015, 12.044, 4.245], [4.015, 4.015, 4.245], [4.015, 8.029, 4.245], [6.023, -0.01, 5.664], [6.023, 4.028, 5.666], [6.015, 8.022, 5.674], [2.007, -0.01, 5.665], [2.006, 4.029, 5.668], [2.015, 8.02, 5.671], [2.006, 2.009, 7.058], [6.034, 2.009, 7.055], [2.026, 10.025, 7.085], [6.022, 10.029, 7.088], [5.998, 6.022, 7.113], [2.008, 6.026, 7.115], [4.022, 2.023, 8.457], [0.004, 2.018, 8.467], [0.014, 9.981, 8.495], [4.025, 10.035, 8.527], [8.014, 6.063, 8.52], [4.001, 5.985, 8.561], [0.028, 12.013, 9.833], [3.991, 0.047, 9.898], [8.016, 4.037, 9.891], [3.999, 8.024, 9.952], [3.962, 3.937, 9.988], [8.003, 8.034, 10.025], [6.031, 3.926, 11.34], [6.081, 0.089, 11.33], [1.922, 3.886, 11.372], [1.996, 0.137, 11.364], [2.018, 8.03, 11.394], [5.964, 8.054, 11.414], [6.92, 2.024, 12.695], [2.014, 5.869, 12.792], [5.964, 5.877, 12.801], [1.893, 10.144, 12.78], [5.901, 10.177, 12.854], [1.481, 2.01, 12.984], [3.846, 11.79, 13.24], [7.904, 11.682, 13.468], [2.297, 8.026, 14.038], [5.675, 8.023, 14.056], [7.998, 6.329, 14.251], [3.995, 5.782, 14.347], [3.73, 3.095, 14.514], [0.092, 3.644, 14.821], [7.997, 9.362, 15.024], [3.977, 9.906, 15.268], [5.836, 0.841, 15.219], [1.836, 0.462, 15.332], [1.927, 6.381, 16.316], [6.006, 6.324, 16.314], [3.908, 4.489, 17.027], [1.959, 8.984, 18.22], [1.847, 2.841, 17.873], [5.949, 8.923, 18.199], [6.038, 2.904, 17.898], [7.978, 6.105, 19.193], [7.961, 11.945, 18.936], [3.95, 6.144, 19.283], [3.959, 12.095, 18.95], [7.971, 9.314, 20.114], [7.977, 3.335, 19.925], [3.968, 9.346, 20.118], [3.951, 3.284, 19.858], [1.929, 7.373, 20.731], [1.915, 1.309, 20.38], [5.992, 7.369, 20.715], [5.991, 1.338, 20.37], [1.955, 10.703, 21.437], [1.952, 4.542, 21.466], [5.972, 10.736, 21.419], [5.964, 4.544, 21.455], [7.967, 7.812, 22.671], [7.974, 1.721, 22.368], [3.973, 7.821, 22.66], [3.952, 1.784, 22.323], [7.973, 10.723, 24.321], [7.98, 4.732, 24.48], [3.968, 10.706, 24.296], [3.962, 4.722, 24.493], [5.97, 7.827, 25.613], [5.961, 1.835, 25.379], [1.951, 7.831, 25.6], [1.96, 1.839, 25.371]]}}, {"contact_face": "(20-1)", "contact_strains_percent": [2.7, -3.5], "area_angstrom2": 96.7, "formula": "Al22As48Bi39Ga24Pd22", "electron_barrier_eV": 1.12, "hole_barrier_eV": 0.61, "interface_energy_J_per_m2": 0.79, "k_mesh": [4, 2, 1], "largest_force_eV_per_angstrom": 0.077, "relaxation_settled": true, "thickest_mixed_layer_angstrom": 0.0, "contact_atoms": 61, "contact_atoms_over_3.6_angstrom_from_the_semiconductors": 42, "structure_from_the_learned_potential": {"lattice_angstrom": [[-8.029, 0.0, 0.0], [-4.015, -12.044, 0.0], [0.229, 4.225, 38.668]], "species": ["Bi", "Bi", "Bi", "Bi", "Bi", "Bi", "Pd", "Bi", "Pd", "Pd", "Bi", "Bi", "Bi", "Pd", "Bi", "Bi", "Pd", "Pd", "Pd", "Al", "Al", "Al", "Al", "As", "As", "As", "As", "As", "As", "Ga", "Ga", "Ga", "Ga", "Ga", "Ga", "As", "As", "As", "As", "As", "As", "Al", "Al", "Al", "Al", "Al", "Al", "As", "As", "As", "As", "As", "As", "Ga", "Ga", "Ga", "Ga", "Ga", "Ga", "As", "As", "As", "As", "As", "As", "Al", "Al", "Al", "Al", "Al", "Al", "As", "As", "As", "As", "As", "As", "Ga", "Ga", "Ga", "Ga", "Ga", "Ga", "As", "As", "As", "As", "As", "As", "Al", "Al", "Al", "Al", "Al", "Al", "As", "As", "As", "As", "As", "As", "Ga", "Ga", "Ga", "Ga", "Ga", "Ga", "As", "As", "As", "As", "As", "As", "Pd", "Bi", "Bi", "Pd", "Bi", "Pd", "Bi", "Bi", "Bi", "Bi", "Bi", "Bi", "Bi", "Bi", "Bi", "Pd", "Pd", "Pd", "Pd", "Pd", "Pd", "Bi", "Bi", "Bi", "Bi", "Bi", "Bi", "Bi", "Bi", "Bi", "Bi", "Bi", "Bi", "Pd", "Pd", "Pd", "Pd", "Pd", "Pd", "Bi", "Bi", "Bi"], "cartesian_positions_angstrom": [[-2.814, -0.62, -14.164], [-9.56, -4.756, -14.134], [-8.11, -8.722, -14.116], [-7.415, -1.975, -14.139], [-4.657, -9.921, -14.131], [-6.114, -5.906, -14.074], [-1.702, -2.56, -12.424], [-4.515, -3.176, -12.266], [-6.826, -10.403, -12.323], [-8.428, -6.558, -12.325], [-3.022, -7.584, -12.241], [-9.52, -11.463, -12.266], [-0.665, -0.23, -11.38], [-2.528, -4.871, -11.026], [-7.761, -4.169, -11.085], [-6.268, -7.755, -10.988], [-8.962, -8.934, -10.84], [-3.431, -0.753, -10.819], [-6.202, -1.175, -9.983], [-6.482, -10.461, -9.852], [-2.076, -2.613, -9.823], [-9.555, -6.699, -9.694], [-10.284, -10.69, -9.598], [-3.902, -5.98, -8.927], [-4.221, -1.928, -8.624], [-8.045, -2.048, -8.505], [-4.339, -10.084, -8.524], [-7.588, -6.089, -8.455], [-8.283, -9.979, -8.321], [-3.925, -4.118, -7.261], [-3.975, -7.942, -7.274], [-0.154, -0.035, -7.06], [-7.896, -4.07, -7.063], [-4.121, -0.084, -7.018], [-7.995, -7.951, -6.932], [-10.084, -8.017, -5.674], [-1.959, -4.011, -5.722], [-5.918, -8.02, -5.665], [-5.887, -4.019, -5.681], [-10.158, -12.054, -5.647], [-6.126, -12.05, -5.621], [-10.037, -10.037, -4.256], [-2.007, -6.022, -4.256], [-6.022, -10.037, -4.256], [-6.022, -6.022, -4.256], [-6.022, -2.007, -4.256], [-2.007, -2.007, -4.256], [-8.029, -10.037, -2.844], [-8.029, -6.022, -2.844], [-4.015, -10.037, -2.844], [-4.015, -6.022, -2.844], [-4.015, -2.007, -2.844], [-8.029, -2.007, -2.844], [-8.029, -8.029, -1.422], [-8.029, -4.015, -1.422], [-4.015, -8.029, -1.422], [-4.015, -4.015, -1.422], [-8.029, -12.044, -1.422], [0.0, 0.0, -1.422], [-10.037, -8.029, 0.0], [-2.007, -4.015, 0.0], [-6.022, -8.029, 0.0], [-6.022, -4.015, 0.0], [-10.037, -12.044, 0.0], [-6.022, -12.044, 0.0], [-10.037, -10.037, 1.411], [-2.007, -6.022, 1.411], [-6.022, -10.037, 1.411], [-6.022, -6.022, 1.411], [-6.022, -2.007, 1.411], [-2.007, -2.007, 1.411], [-8.029, -10.037, 2.822], [-8.029, -6.022, 2.822], [-4.015, -10.037, 2.822], [-4.015, -6.022, 2.822], [-4.015, -2.007, 2.822], [-8.029, -2.007, 2.822], [-8.029, -8.029, 4.245], [-8.029, -4.015, 4.245], [-4.015, -8.029, 4.245], [-4.015, -4.015, 4.245], [-8.029, -12.044, 4.245], [0.0, 0.0, 4.245], [-10.034, -8.038, 5.664], [-2.007, -4.035, 5.676], [-6.023, -8.023, 5.668], [-6.021, -4.01, 5.667], [-10.035, -12.039, 5.672], [-6.025, -12.057, 5.671], [-6.034, -10.038, 7.065], [-10.014, -10.033, 7.088], [-6.029, -2.0, 7.078], [-6.026, -6.01, 7.082], [-2.005, -2.028, 7.085], [-2.024, -6.05, 7.09], [-4.017, -10.033, 8.442], [-8.026, -2.07, 8.493], [-8.039, -6.094, 8.497], [-4.021, -1.968, 8.495], [-4.031, -5.994, 8.506], [-8.012, -10.031, 8.537], [-0.01, -0.012, 9.83], [-4.131, -8.04, 9.868], [-4.05, -3.954, 9.922], [-8.086, -4.113, 9.918], [-7.878, -12.034, 9.973], [-7.908, -8.048, 10.012], [-10.01, -12.047, 11.218], [-10.103, -7.944, 11.209], [-6.067, -4.314, 11.317], [-2.034, -3.755, 11.357], [-5.867, -11.999, 11.41], [-5.943, -8.131, 11.521], [-1.209, -1.906, 12.78], [-6.424, -2.15, 12.928], [-2.805, -5.914, 12.935], [-5.331, -10.118, 12.952], [-10.435, -9.984, 13.012], [-5.776, -6.122, 13.053], [-0.318, -0.076, 14.691], [-8.18, -6.724, 14.733], [-7.395, -10.906, 14.932], [-5.046, -8.132, 14.871], [-2.105, -2.989, 15.144], [-5.982, -4.422, 15.288], [-10.02, -9.465, 16.707], [-3.209, -5.649, 16.796], [-4.668, -1.505, 16.657], [-7.197, -8.676, 16.605], [-8.456, -4.67, 16.656], [-1.94, -0.621, 16.832], [-8.044, -11.088, 17.976], [-9.21, -7.154, 18.037], [-2.661, -3.135, 18.057], [-5.226, -10.213, 18.009], [-6.485, -6.294, 18.003], [-7.923, -2.22, 17.983], [-8.089, -8.969, 19.829], [-9.38, -4.934, 19.783], [-2.799, -0.874, 19.763], [-10.236, -11.684, 19.72], [-3.463, -7.686, 19.753], [-4.898, -3.649, 19.74], [-5.099, -10.36, 21.463], [-6.382, -6.343, 21.509], [-7.764, -2.359, 21.438], [-10.292, -9.513, 21.534], [-3.601, -5.444, 21.48], [-4.985, -1.436, 21.526], [-11.157, -11.981, 22.767], [-4.384, -7.935, 22.78], [-5.744, -3.894, 22.796], [-8.326, -11.084, 22.928], [-9.638, -7.03, 22.762], [-2.988, -3.021, 22.833]]}, "structure_relaxed_in_r2scan": {"lattice_angstrom": [[-8.029, 0.0, 0.0], [-4.015, -12.044, 0.0], [0.195, 4.178, 38.642]], "species": ["Bi", "Bi", "Bi", "Bi", "Bi", "Bi", "Pd", "Bi", "Pd", "Pd", "Bi", "Bi", "Bi", "Pd", "Bi", "Bi", "Pd", "Pd", "Pd", "Al", "Al", "Al", "Al", "As", "As", "As", "As", "As", "As", "Ga", "Ga", "Ga", "Ga", "Ga", "Ga", "As", "As", "As", "As", "As", "As", "Al", "Al", "Al", "Al", "Al", "Al", "As", "As", "As", "As", "As", "As", "Ga", "Ga", "Ga", "Ga", "Ga", "Ga", "As", "As", "As", "As", "As", "As", "Al", "Al", "Al", "Al", "Al", "Al", "As", "As", "As", "As", "As", "As", "Ga", "Ga", "Ga", "Ga", "Ga", "Ga", "As", "As", "As", "As", "As", "As", "Al", "Al", "Al", "Al", "Al", "Al", "As", "As", "As", "As", "As", "As", "Ga", "Ga", "Ga", "Ga", "Ga", "Ga", "As", "As", "As", "As", "As", "As", "Pd", "Bi", "Bi", "Pd", "Bi", "Pd", "Bi", "Bi", "Bi", "Bi", "Bi", "Bi", "Bi", "Bi", "Bi", "Pd", "Pd", "Pd", "Pd", "Pd", "Pd", "Bi", "Bi", "Bi", "Bi", "Bi", "Bi", "Bi", "Bi", "Bi", "Bi", "Bi", "Bi", "Pd", "Pd", "Pd", "Pd", "Pd", "Pd", "Bi", "Bi", "Bi"], "cartesian_positions_angstrom": [[-2.765, -0.629, -14.209], [-9.469, -4.723, -14.169], [-8.043, -8.687, -14.086], [-7.466, -1.987, -14.176], [-4.699, -9.967, -14.145], [-6.125, -5.899, -14.128], [-1.744, -2.543, -12.405], [-4.496, -3.24, -12.476], [-6.846, -10.436, -12.308], [-8.441, -6.525, -12.308], [-3.113, -7.489, -12.338], [-9.487, -11.5, -12.32], [-0.666, -0.206, -11.386], [-2.534, -4.832, -11.028], [-7.799, -4.119, -11.07], [-6.315, -7.603, -10.831], [-9.017, -8.932, -10.98], [-3.422, -0.7, -10.719], [-6.235, -1.107, -9.966], [-6.424, -10.409, -9.85], [-2.089, -2.609, -9.793], [-9.601, -6.741, -9.77], [-10.256, -10.644, -9.63], [-3.93, -6.01, -8.936], [-4.263, -1.945, -8.625], [-8.078, -2.032, -8.494], [-4.301, -10.084, -8.504], [-7.655, -6.143, -8.461], [-8.25, -10.009, -8.317], [-3.926, -4.14, -7.28], [-3.974, -7.94, -7.265], [-0.14, -0.036, -7.047], [-7.886, -4.069, -7.076], [-4.111, -0.102, -7.025], [-7.996, -7.994, -6.922], [-10.084, -8.018, -5.671], [-1.96, -4.013, -5.737], [-5.919, -8.025, -5.662], [-5.882, -4.021, -5.692], [-10.145, -12.053, -5.648], [-6.12, -12.05, -5.622], [-10.037, -10.037, -4.256], [-2.007, -6.022, -4.256], [-6.022, -10.037, -4.256], [-6.022, -6.022, -4.256], [-6.022, -2.007, -4.256], [-2.007, -2.007, -4.256], [-8.029, -10.037, -2.844], [-8.029, -6.022, -2.844], [-4.015, -10.037, -2.844], [-4.015, -6.022, -2.844], [-4.015, -2.007, -2.844], [-8.029, -2.007, -2.844], [-8.029, -8.029, -1.422], [-8.029, -4.015, -1.422], [-4.015, -8.029, -1.422], [-4.015, -4.015, -1.422], [-8.029, -12.044, -1.422], [0.0, 0.0, -1.422], [-10.037, -8.029, 0.0], [-2.007, -4.015, 0.0], [-6.022, -8.029, 0.0], [-6.022, -4.015, 0.0], [-10.037, -12.044, 0.0], [-6.022, -12.044, 0.0], [-10.037, -10.037, 1.411], [-2.007, -6.022, 1.411], [-6.022, -10.037, 1.411], [-6.022, -6.022, 1.411], [-6.022, -2.007, 1.411], [-2.007, -2.007, 1.411], [-8.029, -10.037, 2.822], [-8.029, -6.022, 2.822], [-4.015, -10.037, 2.822], [-4.015, -6.022, 2.822], [-4.015, -2.007, 2.822], [-8.029, -2.007, 2.822], [-8.029, -8.029, 4.245], [-8.029, -4.015, 4.245], [-4.015, -8.029, 4.245], [-4.015, -4.015, 4.245], [-8.029, -12.044, 4.245], [0.0, 0.0, 4.245], [-10.034, -8.027, 5.665], [-2.005, -4.032, 5.676], [-6.021, -8.01, 5.667], [-6.019, -4.004, 5.668], [-10.034, -12.032, 5.673], [-6.024, -12.051, 5.673], [-6.027, -10.024, 7.068], [-10.005, -10.021, 7.092], [-6.023, -1.996, 7.086], [-6.021, -6.001, 7.098], [-1.999, -2.025, 7.091], [-2.024, -6.041, 7.109], [-4.008, -10.005, 8.449], [-8.02, -2.063, 8.51], [-8.032, -6.075, 8.516], [-4.014, -1.977, 8.503], [-4.03, -5.978, 8.539], [-8.0, -10.014, 8.544], [0.025, 0.013, 9.82], [-4.118, -8.029, 9.91], [-4.06, -3.938, 9.974], [-8.083, -4.096, 9.949], [-7.834, -12.034, 9.947], [-7.888, -8.035, 10.029], [-9.965, -12.004, 11.192], [-10.077, -7.921, 11.233], [-6.092, -4.27, 11.37], [-2.038, -3.755, 11.387], [-5.838, -11.97, 11.376], [-5.948, -8.125, 11.547], [-1.223, -1.847, 12.798], [-6.435, -2.04, 12.947], [-2.866, -5.909, 12.948], [-5.363, -10.116, 12.958], [-10.419, -9.972, 13.02], [-5.825, -6.116, 13.067], [-0.298, -0.034, 14.737], [-8.282, -6.687, 14.83], [-7.39, -10.899, 14.929], [-5.098, -8.126, 14.892], [-2.038, -2.99, 15.148], [-5.998, -4.433, 15.271], [-10.065, -9.468, 16.599], [-3.272, -5.65, 16.706], [-4.66, -1.532, 16.546], [-7.205, -8.669, 16.645], [-8.42, -4.626, 16.753], [-1.918, -0.613, 16.891], [-8.082, -11.079, 17.869], [-9.243, -7.137, 17.927], [-2.635, -3.148, 17.966], [-5.189, -10.206, 18.028], [-6.436, -6.271, 18.021], [-7.835, -2.18, 17.986], [-8.189, -8.959, 19.742], [-9.473, -4.939, 19.756], [-2.874, -0.887, 19.704], [-10.173, -11.678, 19.714], [-3.408, -7.699, 19.756], [-4.808, -3.662, 19.718], [-5.136, -10.415, 21.372], [-6.457, -6.378, 21.44], [-7.791, -2.385, 21.348], [-10.29, -9.502, 21.583], [-3.63, -5.476, 21.54], [-4.998, -1.484, 21.553], [-11.163, -11.999, 22.633], [-4.439, -7.996, 22.662], [-5.764, -3.969, 22.696], [-8.318, -11.121, 22.865], [-9.64, -7.035, 22.78], [-2.988, -3.049, 22.87]]}}, {"contact_face": "(100)", "contact_strains_percent": [-0.7, -1.1], "area_angstrom2": 96.7, "formula": "Al29As54Bi34Ga30Pd25", "electron_barrier_eV": 0.95, "hole_barrier_eV": 0.79, "interface_energy_J_per_m2": 0.8, "rough_electron_barriers_at_the_semiconductors_upper_and_lower_faces_from_the_field_in_its_middle_eV": [0.82, 1.08], "k_mesh": [6, 2, 1], "largest_force_eV_per_angstrom": 0.106, "relaxation_settled": true, "thickest_mixed_layer_angstrom": 1.1, "contact_atoms": 59, "contact_atoms_over_3.6_angstrom_from_the_semiconductors": 33, "structure_from_the_learned_potential": {"lattice_angstrom": [[4.015, 4.015, 0.0], [-12.044, 12.044, 0.0], [-7.098, 2.867, 41.555]], "species": ["Bi", "Bi", "Bi", "Pd", "Pd", "Pd", "Pd", "Bi", "Pd", "Pd", "Pd", "Pd", "Bi", "Bi", "Ga", "Ga", "Ga", "Ga", "Ga", "Ga", "As", "As", "As", "As", "As", "As", "Al", "Al", "Al", "Al", "Al", "Al", "As", "As", "As", "As", "As", "As", "Ga", "Ga", "Ga", "Ga", "Ga", "Ga", "As", "As", "As", "As", "As", "As", "Al", "Al", "Al", "Al", "Al", "Al", "As", "As", "As", "As", "As", "As", "Ga", "Ga", "Ga", "Ga", "Ga", "Ga", "As", "As", "As", "As", "As", "As", "Al", "Al", "Al", "Al", "Al", "Al", "As", "As", "As", "As", "As", "As", "Ga", "Ga", "Ga", "Ga", "Ga", "Ga", "As", "As", "As", "As", "As", "As", "Al", "Al", "Al", "Al", "Al", "Al", "As", "As", "As", "As", "As", "As", "Ga", "Ga", "Ga", "Ga", "Ga", "Ga", "As", "As", "As", "As", "As", "As", "Pd", "Al", "Al", "Al", "Al", "Pd", "Al", "Pd", "Pd", "Pd", "Pd", "Pd", "Pd", "Bi", "Pd", "Bi", "Bi", "Bi", "Bi", "Bi", "Bi", "Bi", "Bi", "Bi", "Bi", "Bi", "Bi", "Bi", "Bi", "Bi", "Pd", "Pd", "Pd", "Pd", "Pd", "Pd", "Pd", "Pd", "Bi", "Bi", "Bi", "Bi", "Bi", "Bi", "Bi", "Bi", "Bi", "Bi", "Bi", "Bi"], "cartesian_positions_angstrom": [[-0.061, 8.134, -16.274], [-6.091, 14.004, -15.97], [2.554, 5.484, -15.825], [-1.896, 6.056, -15.873], [-8.22, 12.179, -15.436], [-4.982, 9.015, -15.136], [0.727, 3.29, -15.149], [-3.062, 10.952, -15.072], [-11.142, 12.414, -14.931], [-4.361, 6.332, -14.664], [-7.73, 9.615, -14.585], [-2.142, 3.763, -14.131], [-8.882, 14.432, -14.025], [-0.075, 5.767, -13.856], [-4.164, 8.044, -12.906], [-8.002, 11.488, -12.975], [-4.136, 4.806, -12.806], [0.044, 3.091, -12.644], [-8.01, 8.203, -12.624], [0.107, 0.62, -12.45], [-2.09, 8.101, -11.476], [-2.072, 4.025, -11.425], [-6.08, 12.01, -11.399], [-9.877, 11.991, -11.327], [-6.008, 8.072, -11.242], [1.993, 4.005, -11.283], [-1.977, 6.081, -10.033], [-2.031, 10.033, -9.921], [1.922, 6.046, -9.935], [-6.047, 14.007, -9.929], [-9.942, 14.018, -9.9], [-6.01, 10.079, -9.872], [-3.987, 6.017, -8.575], [-0.006, 2.009, -8.586], [-0.046, 6.046, -8.516], [-8.044, 10.028, -8.508], [-4.005, 10.049, -8.482], [-7.996, 14.049, -8.457], [-0.009, 4.004, -7.123], [-4.008, 8.014, -7.107], [-4.008, 4.039, -7.099], [-0.007, 0.034, -7.096], [-3.998, 12.052, -7.067], [-8.034, 12.027, -7.069], [-6.016, 12.04, -5.656], [-10.048, 12.049, -5.66], [-2.003, 8.031, -5.673], [-6.003, 8.027, -5.66], [1.996, 4.018, -5.678], [-2.002, 4.012, -5.673], [-6.022, 10.037, -4.256], [-10.037, 10.037, -4.256], [-2.007, 6.022, -4.256], [-6.022, 6.022, -4.256], [2.007, 2.007, -4.256], [-2.007, 2.007, -4.256], [-4.015, 10.037, -2.844], [-8.029, 10.037, -2.844], [0.0, 6.022, -2.844], [-4.015, 6.022, -2.844], [-8.029, 14.051, -2.844], [0.0, 2.007, -2.844], [-8.029, 8.029, -1.422], [-8.029, 12.044, -1.422], [-4.015, 4.015, -1.422], [-4.015, 8.029, -1.422], [0.0, 0.0, -1.422], [0.0, 4.015, -1.422], [-6.022, 12.044, 0.0], [-10.037, 12.044, 0.0], [-2.007, 8.029, 0.0], [-6.022, 8.029, 0.0], [2.007, 4.015, 0.0], [-2.007, 4.015, 0.0], [-6.022, 10.037, 1.411], [-10.037, 10.037, 1.411], [-2.007, 6.022, 1.411], [-6.022, 6.022, 1.411], [2.007, 2.007, 1.411], [-2.007, 2.007, 1.411], [-4.015, 10.037, 2.822], [-8.029, 10.037, 2.822], [0.0, 6.022, 2.822], [-4.015, 6.022, 2.822], [-8.029, 14.051, 2.822], [0.0, 2.007, 2.822], [-8.029, 8.029, 4.245], [-8.029, 12.044, 4.245], [-4.015, 4.015, 4.245], [-4.015, 8.029, 4.245], [0.0, 0.0, 4.245], [0.0, 4.015, 4.245], [-6.023, 12.058, 5.661], [-10.041, 12.055, 5.685], [-2.003, 7.997, 5.663], [-6.032, 8.027, 5.669], [2.007, 4.022, 5.701], [-1.994, 3.995, 5.686], [-2.027, 10.01, 7.034], [-6.078, 10.053, 7.05], [-1.969, 6.0, 7.082], [-6.024, 14.054, 7.078], [2.0, 2.014, 7.111], [-1.983, 2.011, 7.129], [-4.058, 9.997, 8.409], [-4.017, 5.982, 8.432], [-8.014, 14.006, 8.512], [-8.055, 10.094, 8.526], [0.012, 6.049, 8.573], [0.018, 1.977, 8.595], [-4.03, 12.015, 9.775], [-4.09, 7.979, 9.805], [0.249, 4.029, 9.928], [-0.081, 8.1, 9.964], [-11.875, 11.937, 9.978], [-8.101, 12.076, 10.046], [-6.107, 7.869, 11.251], [-2.19, 8.12, 11.298], [-5.964, 12.015, 11.305], [2.218, 3.909, 11.469], [-10.025, 12.178, 11.591], [-2.722, 4.113, 12.029], [-0.219, 4.232, 12.345], [-5.5, 9.886, 12.428], [-1.211, 1.99, 12.602], [-1.692, 6.263, 12.785], [-5.979, 6.054, 12.961], [1.571, 2.129, 13.057], [-9.205, 9.284, 13.276], [-3.754, 8.332, 13.544], [-6.935, 11.408, 13.821], [0.57, 6.596, 13.863], [-9.837, 11.51, 13.943], [-6.896, 8.565, 14.051], [-3.824, 5.452, 14.107], [-8.076, 13.865, 14.591], [-0.699, 2.218, 14.942], [1.25, 4.209, 15.045], [-4.528, 10.553, 15.127], [-1.656, 7.447, 15.402], [-5.149, 7.115, 15.859], [-8.188, 10.304, 16.01], [-2.341, 4.008, 16.229], [-10.978, 12.65, 16.269], [-0.146, 5.895, 18.149], [-3.175, 8.947, 18.153], [-6.255, 12.082, 18.105], [2.766, 2.924, 18.096], [-3.566, 5.504, 19.098], [-6.602, 8.65, 19.016], [-9.661, 11.585, 19.177], [-0.621, 2.521, 19.142], [-1.463, 7.563, 20.0], [-4.525, 10.724, 19.907], [-7.6, 13.694, 20.002], [1.487, 4.618, 20.06], [-1.321, 4.782, 20.712], [-4.312, 7.859, 20.56], [-7.315, 10.891, 20.616], [1.67, 1.836, 20.699], [0.768, 6.886, 21.599], [-2.214, 9.942, 21.332], [-5.249, 12.984, 21.478], [3.771, 3.93, 21.538], [-2.687, 6.51, 22.525], [-5.648, 9.49, 22.457], [-8.657, 12.564, 22.547], [0.412, 3.551, 22.631], [-0.914, 8.523, 24.387], [-3.513, 11.326, 24.074], [-6.803, 14.552, 24.364], [2.474, 5.368, 24.586]]}, "structure_relaxed_in_r2scan": {"lattice_angstrom": [[4.015, 4.015, 0.0], [-12.044, 12.044, 0.0], [-7.008, 2.885, 41.417]], "species": ["Bi", "Bi", "Bi", "Pd", "Pd", "Pd", "Pd", "Bi", "Pd", "Pd", "Pd", "Pd", "Bi", "Bi", "Ga", "Ga", "Ga", "Ga", "Ga", "Ga", "As", "As", "As", "As", "As", "As", "Al", "Al", "Al", "Al", "Al", "Al", "As", "As", "As", "As", "As", "As", "Ga", "Ga", "Ga", "Ga", "Ga", "Ga", "As", "As", "As", "As", "As", "As", "Al", "Al", "Al", "Al", "Al", "Al", "As", "As", "As", "As", "As", "As", "Ga", "Ga", "Ga", "Ga", "Ga", "Ga", "As", "As", "As", "As", "As", "As", "Al", "Al", "Al", "Al", "Al", "Al", "As", "As", "As", "As", "As", "As", "Ga", "Ga", "Ga", "Ga", "Ga", "Ga", "As", "As", "As", "As", "As", "As", "Al", "Al", "Al", "Al", "Al", "Al", "As", "As", "As", "As", "As", "As", "Ga", "Ga", "Ga", "Ga", "Ga", "Ga", "As", "As", "As", "As", "As", "As", "Pd", "Al", "Al", "Al", "Al", "Pd", "Al", "Pd", "Pd", "Pd", "Pd", "Pd", "Pd", "Bi", "Pd", "Bi", "Bi", "Bi", "Bi", "Bi", "Bi", "Bi", "Bi", "Bi", "Bi", "Bi", "Bi", "Bi", "Bi", "Bi", "Pd", "Pd", "Pd", "Pd", "Pd", "Pd", "Pd", "Pd", "Bi", "Bi", "Bi", "Bi", "Bi", "Bi", "Bi", "Bi", "Bi", "Bi", "Bi", "Bi"], "cartesian_positions_angstrom": [[-0.272, 8.153, -16.331], [-6.122, 14.01, -15.964], [2.55, 5.287, -16.006], [-2.061, 6.17, -15.721], [-8.208, 12.182, -15.424], [-5.063, 8.884, -15.23], [0.739, 3.228, -15.146], [-3.18, 10.831, -14.934], [-11.153, 12.414, -14.878], [-4.472, 6.232, -14.537], [-7.759, 9.594, -14.59], [-2.095, 3.592, -14.6], [-8.87, 14.428, -13.97], [-0.061, 5.755, -13.869], [-4.088, 8.039, -12.922], [-7.979, 11.474, -12.965], [-3.958, 4.631, -12.782], [-0.025, 3.139, -12.608], [-8.001, 8.194, -12.605], [0.085, 0.669, -12.432], [-2.032, 8.123, -11.473], [-2.023, 4.063, -11.32], [-6.074, 12.021, -11.386], [-9.877, 12.008, -11.333], [-5.96, 8.099, -11.262], [1.975, 4.018, -11.281], [-1.969, 6.125, -9.98], [-2.007, 10.063, -9.936], [1.929, 6.057, -9.903], [-6.041, 14.024, -9.934], [-9.941, 14.025, -9.906], [-5.997, 10.086, -9.874], [-3.989, 6.04, -8.547], [0.008, 2.008, -8.566], [-0.033, 6.058, -8.479], [-8.037, 10.036, -8.508], [-3.988, 10.06, -8.485], [-7.993, 14.055, -8.458], [-0.003, 4.007, -7.113], [-4.006, 8.033, -7.101], [-4.004, 4.055, -7.085], [0.002, 0.03, -7.091], [-3.995, 12.06, -7.073], [-8.028, 12.032, -7.074], [-6.013, 12.04, -5.661], [-10.039, 12.051, -5.661], [-2.002, 8.037, -5.669], [-6.004, 8.032, -5.66], [2.003, 4.018, -5.676], [-1.998, 4.014, -5.668], [-6.022, 10.037, -4.256], [-10.037, 10.037, -4.256], [-2.007, 6.022, -4.256], [-6.022, 6.022, -4.256], [2.007, 2.007, -4.256], [-2.007, 2.007, -4.256], [-4.015, 10.037, -2.844], [-8.029, 10.037, -2.844], [0.0, 6.022, -2.844], [-4.015, 6.022, -2.844], [-8.029, 14.051, -2.844], [0.0, 2.007, -2.844], [-8.029, 8.029, -1.422], [-8.029, 12.044, -1.422], [-4.015, 4.015, -1.422], [-4.015, 8.029, -1.422], [0.0, 0.0, -1.422], [0.0, 4.015, -1.422], [-6.022, 12.044, 0.0], [-10.037, 12.044, 0.0], [-2.007, 8.029, 0.0], [-6.022, 8.029, 0.0], [2.007, 4.015, 0.0], [-2.007, 4.015, 0.0], [-6.022, 10.037, 1.411], [-10.037, 10.037, 1.411], [-2.007, 6.022, 1.411], [-6.022, 6.022, 1.411], [2.007, 2.007, 1.411], [-2.007, 2.007, 1.411], [-4.015, 10.037, 2.822], [-8.029, 10.037, 2.822], [0.0, 6.022, 2.822], [-4.015, 6.022, 2.822], [-8.029, 14.051, 2.822], [0.0, 2.007, 2.822], [-8.029, 8.029, 4.245], [-8.029, 12.044, 4.245], [-4.015, 4.015, 4.245], [-4.015, 8.029, 4.245], [0.0, 0.0, 4.245], [0.0, 4.015, 4.245], [-6.019, 12.06, 5.654], [-10.038, 12.051, 5.678], [-2.002, 8.004, 5.654], [-6.032, 8.029, 5.664], [2.01, 4.02, 5.696], [-1.991, 3.996, 5.681], [-2.016, 10.011, 7.04], [-6.064, 10.057, 7.054], [-1.962, 6.007, 7.078], [-6.008, 14.052, 7.09], [2.014, 2.008, 7.116], [-1.969, 2.008, 7.134], [-4.045, 9.997, 8.416], [-4.005, 5.992, 8.425], [-8.003, 13.998, 8.512], [-8.033, 10.108, 8.531], [0.022, 6.057, 8.557], [0.034, 1.958, 8.598], [-4.025, 12.024, 9.775], [-4.085, 7.981, 9.819], [0.273, 4.025, 9.906], [-0.064, 8.11, 9.964], [-11.845, 11.913, 9.991], [-8.086, 12.085, 10.082], [-6.095, 7.868, 11.262], [-2.16, 8.145, 11.262], [-5.926, 12.068, 11.294], [2.234, 3.957, 11.464], [-10.017, 12.194, 11.624], [-2.727, 4.128, 12.041], [-0.22, 4.27, 12.295], [-5.605, 9.933, 12.435], [-1.148, 2.01, 12.626], [-1.687, 6.286, 12.737], [-5.99, 6.031, 12.964], [1.583, 2.172, 13.074], [-9.275, 9.291, 13.346], [-3.84, 8.408, 13.528], [-6.948, 11.409, 13.96], [0.562, 6.594, 13.843], [-9.827, 11.562, 14.028], [-6.929, 8.578, 14.092], [-3.809, 5.534, 14.101], [-8.096, 13.891, 14.72], [-0.783, 2.253, 15.013], [1.194, 4.218, 15.086], [-4.505, 10.52, 15.17], [-1.68, 7.481, 15.334], [-5.189, 7.136, 15.922], [-8.236, 10.256, 16.14], [-2.363, 4.122, 16.344], [-11.0, 12.737, 16.331], [-0.206, 5.979, 18.01], [-3.186, 8.947, 18.088], [-6.288, 12.058, 18.004], [2.856, 2.885, 17.901], [-3.608, 5.487, 19.109], [-6.637, 8.588, 19.051], [-9.689, 11.54, 19.134], [-0.639, 2.518, 19.046], [-1.51, 7.564, 19.944], [-4.574, 10.694, 19.868], [-7.632, 13.632, 19.883], [1.434, 4.585, 19.817], [-1.345, 4.75, 20.682], [-4.341, 7.863, 20.579], [-7.354, 10.835, 20.626], [1.623, 1.824, 20.686], [0.778, 6.818, 21.503], [-2.252, 9.94, 21.354], [-5.294, 12.965, 21.438], [3.688, 3.901, 21.414], [-2.672, 6.492, 22.511], [-5.685, 9.476, 22.526], [-8.709, 12.511, 22.487], [0.34, 3.501, 22.606], [-0.831, 8.52, 24.251], [-3.634, 11.354, 24.076], [-6.809, 14.529, 24.071], [2.481, 5.293, 24.339]]}}], "notes_on_the_results": {"notes": ["the search could add or remove atoms at the chemical potentials given, as if from a reservoir, and the interface energy includes what that gained; had the two crystals been their only source, with pure elements left over or the alloy's proportions shifted, the same cells would give 1.00 J/m², or less if those elements reacted in turn", "along (001) this ordered alloy is a stack of pure planes, and the search tried only three of each face's four endings, so which parent compound's layer meets the contact, and a surplus of up to a plane, may come from that limit or from only a slight preference"]}, "run_times": ["structure search with the learned potential PET-MAD, 4 runs (139 to 177 atoms): 520 to 814 s each on 16 vCPUs (AMD EPYC).", "r²SCAN relaxation in our DFT code, 3 runs (139 to 172 atoms): 266 to 565 s each on 16 vCPUs (AMD EPYC, Intel Xeon).", "r²SCAN single point in our DFT code (139 atoms): 640 s on 60 vCPUs (Intel Xeon).", "r²SCAN relaxation in our DFT code (177 atoms): 346 s on 60 vCPUs (AMD EPYC).", "r²SCAN single point in our DFT code, 3 runs (155 to 177 atoms): 167 to 232 s each on 60 vCPUs (Intel Xeon)."]}